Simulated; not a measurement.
{"series": "On α-AlF₃(01-12) at its fivefold site, one Al atom takes one Br after another", "what_changes": "their number", "about": "These values are gathered from the members' own records, and the series may have further members that aren't given here. A pair of members is compared in the methods that have both. The methods disagree on it if two put it in opposite orders, each by more than any stated margin, and it's otherwise too close to tell if one is within that margin. Signs are counted likewise. A percentage is null where the mean size is within the margin. Agreement between methods doesn't show that they're right.", "quantities": [{"quantity": "the energy to take up the last ligand from its acid, in eV", "methods_and_checks": ["A model of a step in thermal atomic layer etching. Materials and reagents are varied systematically, so this pair needn't be a known or workable etch. Each value is the energy of its equation's right side less the left, so a large positive one is a very unfavourable step. What isn't in square brackets is a gas. Each gas is the one written molecule, though some would condense or form dimers, as those of Al and Ga do strongly. Plane-wave PAW DFT, with no zero-point terms. Learned potentials proposed the structures, r²SCAN+rVV10 converged them, and any other method is a single point on those. RPBE has no dispersion term, so can put a state that dispersion binds, as it does a large adsorbed molecule, far too high. This sort missed our check against the temperatures at which chlorosilanes and TiCl₄ begin to etch fluoride powders, which tests only an order. Over 17 cases, the energy of an atom's whole removal from one flat face in r²SCAN+rVV10 put 28 of 38 like pairs (74%) in the measured order, where the mark was 75% and chance gives 50%. Those cases rest on seven slabs, and no other ligand or sort of surface was tested. With two or more ligands on the atom, one search alone can miss a far lower form. "], "members": [{"member": "1", "note": "[surface] + HBr → [Al with 1 Br] + HF. With 1 Br, 1 of the surface's own F has gone to a new site, and that state's energy includes this, on which the methods can differ much. By a learned potential, the surface with 1 Br on its Al atom and 1 F fewer is metastable by about 0.7 eV.", "r²SCAN+rVV10": 1.05, "HSE06-D3(BJ)": 0.96, "rev-vdW-DF2": 1.02, "RPBE": 1.24, "ωB97M-V": 0.99}, {"member": "2", "note": "[Al with 1 Br] + HBr → [Al with 2 Br] + HF. With 1 Br, 1 of the surface's own F has gone to a new site, and that state's energy includes this, on which the methods can differ much. By a learned potential, the surface with 2 Br on its Al atom and 2 F fewer is metastable by about 1.0 eV.", "r²SCAN+rVV10": 0.57, "HSE06-D3(BJ)": 0.46, "rev-vdW-DF2": 0.61, "RPBE": 0.91, "ωB97M-V": 0.53}, {"member": "3", "note": "[Al with 2 Br] + HBr → [Al with 3 Br] + HF. With 3 Br, the Al atom has moved 2.8 Å from its site, and is already partly removed. By a learned potential, the surface with 3 Br on its Al atom and 3 F fewer is metastable by about 1.9 eV.", "r²SCAN+rVV10": 1.92, "HSE06-D3(BJ)": 1.49, "rev-vdW-DF2": 1.55, "RPBE": 0.71, "ωB97M-V": 1.82}], "agreement": {"margin": 0.03, "all methods but RPBE": {"on_each_member's_sign": {"agree": 3, "disagree": 0}, "on_each_pair's_order": {"agree": 3, "disagree": 0}}, "all methods": {"on_each_member's_sign": {"agree": 3, "disagree": 0}, "on_each_pair's_order": {"agree": 1, "disagree": 2}}, "HSE06-D3(BJ) against r²SCAN+rVV10": {"on_each_member's_sign": {"agree": 3, "disagree": 0}, "on_each_pair's_order": {"agree": 3, "disagree": 0}, "mean_difference": -0.21, "mean_absolute_difference_as_percent_of_the_mean_size": 17.8, "mean_absolute_difference_in_changes_between_members_as_percent_of_their_mean_size": 25.2}, "rev-vdW-DF2 against r²SCAN+rVV10": {"on_each_member's_sign": {"agree": 3, "disagree": 0}, "on_each_pair's_order": {"agree": 3, "disagree": 0}, "mean_difference": -0.12, "mean_absolute_difference_as_percent_of_the_mean_size": 12.4, "mean_absolute_difference_in_changes_between_members_as_percent_of_their_mean_size": 30.4}, "ωB97M-V against r²SCAN+rVV10": {"on_each_member's_sign": {"agree": 3, "disagree": 0}, "on_each_pair's_order": {"agree": 3, "disagree": 0}, "mean_difference": -0.0667, "mean_absolute_difference_as_percent_of_the_mean_size": 5.6, "mean_absolute_difference_in_changes_between_members_as_percent_of_their_mean_size": 4.4}, "RPBE against r²SCAN+rVV10": {"on_each_member's_sign": {"agree": 3, "disagree": 0}, "on_each_pair's_order": {"agree": 1, "disagree": 2}, "mean_difference": -0.227, "mean_absolute_difference_as_percent_of_the_mean_size": 49.2, "mean_absolute_difference_in_changes_between_members_as_percent_of_their_mean_size": 114.8}}}, {"quantity": "the energy for the atom to leave with its ligands, in eV", "methods_and_checks": ["A model of a step in thermal atomic layer etching. Materials and reagents are varied systematically, so this pair needn't be a known or workable etch. Each value is the energy of its equation's right side less the left, so a large positive one is a very unfavourable step. What isn't in square brackets is a gas. Each gas is the one written molecule, though some would condense or form dimers, as those of Al and Ga do strongly. Plane-wave PAW DFT, with no zero-point terms. Learned potentials proposed the structures, r²SCAN+rVV10 converged them, and any other method is a single point on those. RPBE has no dispersion term, so can put a state that dispersion binds, as it does a large adsorbed molecule, far too high. This sort missed our check against the temperatures at which chlorosilanes and TiCl₄ begin to etch fluoride powders, which tests only an order. Over 17 cases, the energy of an atom's whole removal from one flat face in r²SCAN+rVV10 put 28 of 38 like pairs (74%) in the measured order, where the mark was 75% and chance gives 50%. Those cases rest on seven slabs, and no other ligand or sort of surface was tested. With two or more ligands on the atom, one search alone can miss a far lower form. "], "members": [{"member": "1", "note": "[Al with 1 Br] → [vacancy] + AlF₂Br. With 1 Br, 1 of the surface's own F has gone to a new site, and that state's energy includes this, on which the methods can differ much. By a learned potential, the surface with 1 Br on its Al atom and 1 F fewer is metastable by about 0.7 eV. In r²SCAN+rVV10 the vacancy can heal by 0.7 eV.", "r²SCAN+rVV10": 4.86, "HSE06-D3(BJ)": 4.41, "rev-vdW-DF2": 3.98, "RPBE": 2.19, "ωB97M-V": 4.68}, {"member": "2", "note": "[Al with 2 Br] → [vacancy] + AlFBr₂. By a learned potential, the surface with 2 Br on its Al atom and 2 F fewer is metastable by about 1.0 eV. In r²SCAN+rVV10 the vacancy can heal by 0.7 eV.", "r²SCAN+rVV10": 4.51, "HSE06-D3(BJ)": 4.08, "rev-vdW-DF2": 3.62, "RPBE": 1.48, "ωB97M-V": 4.38}, {"member": "3", "note": "[Al with 3 Br] → [vacancy] + AlBr₃. With 3 Br, the Al atom has moved 2.8 Å from its site, and is already partly removed. By a learned potential, the surface with 3 Br on its Al atom and 3 F fewer is metastable by about 1.9 eV. In r²SCAN+rVV10 the vacancy can heal by 0.7 eV.", "r²SCAN+rVV10": 2.82, "HSE06-D3(BJ)": 2.71, "rev-vdW-DF2": 2.32, "RPBE": 0.97, "ωB97M-V": 2.78}], "agreement": {"margin": 0.03, "all methods but RPBE": {"on_each_member's_sign": {"agree": 3, "disagree": 0}, "on_each_pair's_order": {"agree": 3, "disagree": 0}}, "all methods": {"on_each_member's_sign": {"agree": 3, "disagree": 0}, "on_each_pair's_order": {"agree": 3, "disagree": 0}}, "HSE06-D3(BJ) against r²SCAN+rVV10": {"on_each_member's_sign": {"agree": 3, "disagree": 0}, "on_each_pair's_order": {"agree": 3, "disagree": 0}, "mean_difference": -0.33, "mean_absolute_difference_as_percent_of_the_mean_size": 8.1, "mean_absolute_difference_in_changes_between_members_as_percent_of_their_mean_size": 16.7}, "rev-vdW-DF2 against r²SCAN+rVV10": {"on_each_member's_sign": {"agree": 3, "disagree": 0}, "on_each_pair's_order": {"agree": 3, "disagree": 0}, "mean_difference": -0.757, "mean_absolute_difference_as_percent_of_the_mean_size": 18.6, "mean_absolute_difference_in_changes_between_members_as_percent_of_their_mean_size": 19.1}, "ωB97M-V against r²SCAN+rVV10": {"on_each_member's_sign": {"agree": 3, "disagree": 0}, "on_each_pair's_order": {"agree": 3, "disagree": 0}, "mean_difference": -0.117, "mean_absolute_difference_as_percent_of_the_mean_size": 2.9, "mean_absolute_difference_in_changes_between_members_as_percent_of_their_mean_size": 6.9}, "RPBE against r²SCAN+rVV10": {"on_each_member's_sign": {"agree": 3, "disagree": 0}, "on_each_pair's_order": {"agree": 3, "disagree": 0}, "mean_difference": -2.52, "mean_absolute_difference_as_percent_of_the_mean_size": 61.9, "mean_absolute_difference_in_changes_between_members_as_percent_of_their_mean_size": 57.8}}}, {"quantity": "the energy of the whole removal from this site, in eV", "methods_and_checks": ["A model of a step in thermal atomic layer etching. Materials and reagents are varied systematically, so this pair needn't be a known or workable etch. Each value is the energy of its equation's right side less the left, so a large positive one is a very unfavourable step. What isn't in square brackets is a gas. Each gas is the one written molecule, though some would condense or form dimers, as those of Al and Ga do strongly. Plane-wave PAW DFT, with no zero-point terms. Learned potentials proposed the structures, r²SCAN+rVV10 converged them, and any other method is a single point on those. RPBE has no dispersion term, so can put a state that dispersion binds, as it does a large adsorbed molecule, far too high. This sort missed our check against the temperatures at which chlorosilanes and TiCl₄ begin to etch fluoride powders, which tests only an order. Over 17 cases, the energy of an atom's whole removal from one flat face in r²SCAN+rVV10 put 28 of 38 like pairs (74%) in the measured order, where the mark was 75% and chance gives 50%. Those cases rest on seven slabs, and no other ligand or sort of surface was tested. With two or more ligands on the atom, one search alone can miss a far lower form. "], "members": [{"member": "1", "note": "[surface] + HBr → [vacancy] + AlF₂Br + HF. In r²SCAN+rVV10 the vacancy can heal by 0.7 eV.", "r²SCAN+rVV10": 5.91, "HSE06-D3(BJ)": 5.37, "rev-vdW-DF2": 5.0, "RPBE": 3.43, "ωB97M-V": 5.68}, {"member": "2", "note": "[surface] + 2 HBr → [vacancy] + AlFBr₂ + 2 HF. In r²SCAN+rVV10 the vacancy can heal by 0.7 eV.", "r²SCAN+rVV10": 6.13, "HSE06-D3(BJ)": 5.5, "rev-vdW-DF2": 5.25, "RPBE": 3.63, "ωB97M-V": 5.9}, {"member": "3", "note": "[surface] + 3 HBr → [vacancy] + AlBr₃ + 3 HF. In r²SCAN+rVV10 the vacancy can heal by 0.7 eV.", "r²SCAN+rVV10": 6.36, "HSE06-D3(BJ)": 5.62, "rev-vdW-DF2": 5.49, "RPBE": 3.83, "ωB97M-V": 6.12}], "agreement": {"margin": 0.03, "all methods but RPBE": {"on_each_member's_sign": {"agree": 3, "disagree": 0}, "on_each_pair's_order": {"agree": 3, "disagree": 0}}, "all methods": {"on_each_member's_sign": {"agree": 3, "disagree": 0}, "on_each_pair's_order": {"agree": 3, "disagree": 0}}, "HSE06-D3(BJ) against r²SCAN+rVV10": {"on_each_member's_sign": {"agree": 3, "disagree": 0}, "on_each_pair's_order": {"agree": 3, "disagree": 0}, "mean_difference": -0.637, "mean_absolute_difference_as_percent_of_the_mean_size": 10.4, "mean_absolute_difference_in_changes_between_members_as_percent_of_their_mean_size": 44.4}, "rev-vdW-DF2 against r²SCAN+rVV10": {"on_each_member's_sign": {"agree": 3, "disagree": 0}, "on_each_pair's_order": {"agree": 3, "disagree": 0}, "mean_difference": -0.887, "mean_absolute_difference_as_percent_of_the_mean_size": 14.5, "mean_absolute_difference_in_changes_between_members_as_percent_of_their_mean_size": 8.9}, "ωB97M-V against r²SCAN+rVV10": {"on_each_member's_sign": {"agree": 3, "disagree": 0}, "on_each_pair's_order": {"agree": 3, "disagree": 0}, "mean_difference": -0.233, "mean_absolute_difference_as_percent_of_the_mean_size": 3.8, "mean_absolute_difference_in_changes_between_members_as_percent_of_their_mean_size": 2.2}, "RPBE against r²SCAN+rVV10": {"on_each_member's_sign": {"agree": 3, "disagree": 0}, "on_each_pair's_order": {"agree": 3, "disagree": 0}, "mean_difference": -2.5, "mean_absolute_difference_as_percent_of_the_mean_size": 40.8, "mean_absolute_difference_in_changes_between_members_as_percent_of_their_mean_size": 11.1}}}, {"quantity": "the energy of the whole removal from the bulk crystal, in eV", "methods_and_checks": ["A model of a step in thermal atomic layer etching. Materials and reagents are varied systematically, so this pair needn't be a known or workable etch. Each value is the energy of its equation's right side less the left, so a large positive one is a very unfavourable step. What isn't in square brackets is a gas. Each gas is the one written molecule, though some would condense or form dimers, as those of Al and Ga do strongly. Plane-wave PAW DFT, with no zero-point terms. Learned potentials proposed the structures, r²SCAN+rVV10 converged them, and any other method is a single point on those. RPBE has no dispersion term, so can put a state that dispersion binds, as it does a large adsorbed molecule, far too high. This sort missed our check against the temperatures at which chlorosilanes and TiCl₄ begin to etch fluoride powders, which tests only an order. Over 17 cases, the energy of an atom's whole removal from one flat face in r²SCAN+rVV10 put 28 of 38 like pairs (74%) in the measured order, where the mark was 75% and chance gives 50%. Those cases rest on seven slabs, and no other ligand or sort of surface was tested. With two or more ligands on the atom, one search alone can miss a far lower form. "], "members": [{"member": "1", "note": "[Al's share of the crystal] + HBr → AlF₂Br + HF.", "r²SCAN+rVV10": 3.65, "HSE06-D3(BJ)": 3.28, "rev-vdW-DF2": 3.07, "RPBE": 2.0, "ωB97M-V": 3.47}, {"member": "2", "note": "[Al's share of the crystal] + 2 HBr → AlFBr₂ + 2 HF.", "r²SCAN+rVV10": 3.87, "HSE06-D3(BJ)": 3.41, "rev-vdW-DF2": 3.32, "RPBE": 2.2, "ωB97M-V": 3.69}, {"member": "3", "note": "[Al's share of the crystal] + 3 HBr → AlBr₃ + 3 HF.", "r²SCAN+rVV10": 4.1, "HSE06-D3(BJ)": 3.52, "rev-vdW-DF2": 3.56, "RPBE": 2.4, "ωB97M-V": 3.91}], "agreement": {"margin": 0.03, "all methods but RPBE": {"on_each_member's_sign": {"agree": 3, "disagree": 0}, "on_each_pair's_order": {"agree": 3, "disagree": 0}}, "all methods": {"on_each_member's_sign": {"agree": 3, "disagree": 0}, "on_each_pair's_order": {"agree": 3, "disagree": 0}}, "HSE06-D3(BJ) against r²SCAN+rVV10": {"on_each_member's_sign": {"agree": 3, "disagree": 0}, "on_each_pair's_order": {"agree": 3, "disagree": 0}, "mean_difference": -0.47, "mean_absolute_difference_as_percent_of_the_mean_size": 12.1, "mean_absolute_difference_in_changes_between_members_as_percent_of_their_mean_size": 46.7}, "rev-vdW-DF2 against r²SCAN+rVV10": {"on_each_member's_sign": {"agree": 3, "disagree": 0}, "on_each_pair's_order": {"agree": 3, "disagree": 0}, "mean_difference": -0.557, "mean_absolute_difference_as_percent_of_the_mean_size": 14.4, "mean_absolute_difference_in_changes_between_members_as_percent_of_their_mean_size": 8.9}, "ωB97M-V against r²SCAN+rVV10": {"on_each_member's_sign": {"agree": 3, "disagree": 0}, "on_each_pair's_order": {"agree": 3, "disagree": 0}, "mean_difference": -0.183, "mean_absolute_difference_as_percent_of_the_mean_size": 4.7, "mean_absolute_difference_in_changes_between_members_as_percent_of_their_mean_size": 2.2}, "RPBE against r²SCAN+rVV10": {"on_each_member's_sign": {"agree": 3, "disagree": 0}, "on_each_pair's_order": {"agree": 3, "disagree": 0}, "mean_difference": -1.67, "mean_absolute_difference_as_percent_of_the_mean_size": 43.2, "mean_absolute_difference_in_changes_between_members_as_percent_of_their_mean_size": 11.1}}}, {"quantity": "the energy to take up the last ligand from another reagent, in eV", "methods_and_checks": ["A model of a step in thermal atomic layer etching. Materials and reagents are varied systematically, so this pair needn't be a known or workable etch. Each value is the energy of its equation's right side less the left, so a large positive one is a very unfavourable step. What isn't in square brackets is a gas. Each gas is the one written molecule, though some would condense or form dimers, as those of Al and Ga do strongly. Plane-wave PAW DFT, with no zero-point terms. Learned potentials proposed the structures, r²SCAN+rVV10 converged them, and any other method is a single point on those. RPBE has no dispersion term, so can put a state that dispersion binds, as it does a large adsorbed molecule, far too high. This sort missed our check against the temperatures at which chlorosilanes and TiCl₄ begin to etch fluoride powders, which tests only an order. Over 17 cases, the energy of an atom's whole removal from one flat face in r²SCAN+rVV10 put 28 of 38 like pairs (74%) in the measured order, where the mark was 75% and chance gives 50%. Those cases rest on seven slabs, and no other ligand or sort of surface was tested. With two or more ligands on the atom, one search alone can miss a far lower form. "], "members": [{"member": "1", "note": "[surface] + SiBr₄ → [Al with 1 Br] + SiFBr₃. With 1 Br, 1 of the surface's own F has gone to a new site, and that state's energy includes this, on which the methods can differ much. By a learned potential, the surface with 1 Br on its Al atom and 1 F fewer is metastable by about 0.7 eV.", "r²SCAN+rVV10": 0.5, "HSE06-D3(BJ)": 0.55, "rev-vdW-DF2": 0.54, "RPBE": 0.78, "ωB97M-V": 0.46}, {"member": "2", "note": "[Al with 1 Br] + SiBr₄ → [Al with 2 Br] + SiFBr₃. With 1 Br, 1 of the surface's own F has gone to a new site, and that state's energy includes this, on which the methods can differ much. By a learned potential, the surface with 2 Br on its Al atom and 2 F fewer is metastable by about 1.0 eV.", "r²SCAN+rVV10": 0.03, "HSE06-D3(BJ)": 0.06, "rev-vdW-DF2": 0.13, "RPBE": 0.45, "ωB97M-V": -0.01}, {"member": "3", "note": "[Al with 2 Br] + SiBr₄ → [Al with 3 Br] + SiFBr₃. With 3 Br, the Al atom has moved 2.8 Å from its site, and is already partly removed. By a learned potential, the surface with 3 Br on its Al atom and 3 F fewer is metastable by about 1.9 eV.", "r²SCAN+rVV10": 1.37, "HSE06-D3(BJ)": 1.09, "rev-vdW-DF2": 1.06, "RPBE": 0.25, "ωB97M-V": 1.29}], "agreement": {"margin": 0.03, "all methods but RPBE": {"on_each_member's_sign": {"agree": 2, "disagree": 0, "too_close_to_tell": 1}, "on_each_pair's_order": {"agree": 3, "disagree": 0}}, "all methods": {"on_each_member's_sign": {"agree": 2, "disagree": 0, "too_close_to_tell": 1}, "on_each_pair's_order": {"agree": 1, "disagree": 2}}, "HSE06-D3(BJ) against r²SCAN+rVV10": {"on_each_member's_sign": {"agree": 2, "disagree": 0, "too_close_to_tell": 1}, "on_each_pair's_order": {"agree": 3, "disagree": 0}, "mean_difference": -0.0667, "mean_absolute_difference_as_percent_of_the_mean_size": 18.9, "mean_absolute_difference_in_changes_between_members_as_percent_of_their_mean_size": 24.6}, "rev-vdW-DF2 against r²SCAN+rVV10": {"on_each_member's_sign": {"agree": 2, "disagree": 0, "too_close_to_tell": 1}, "on_each_pair's_order": {"agree": 3, "disagree": 0}, "mean_difference": -0.0567, "mean_absolute_difference_as_percent_of_the_mean_size": 23.7, "mean_absolute_difference_in_changes_between_members_as_percent_of_their_mean_size": 30.6}, "ωB97M-V against r²SCAN+rVV10": {"on_each_member's_sign": {"agree": 2, "disagree": 0, "too_close_to_tell": 1}, "on_each_pair's_order": {"agree": 3, "disagree": 0}, "mean_difference": -0.0533, "mean_absolute_difference_as_percent_of_the_mean_size": 8.4, "mean_absolute_difference_in_changes_between_members_as_percent_of_their_mean_size": 3.0}, "RPBE against r²SCAN+rVV10": {"on_each_member's_sign": {"agree": 2, "disagree": 0, "too_close_to_tell": 1}, "on_each_pair's_order": {"agree": 1, "disagree": 2}, "mean_difference": -0.14, "mean_absolute_difference_as_percent_of_the_mean_size": 95.8, "mean_absolute_difference_in_changes_between_members_as_percent_of_their_mean_size": 114.9}}}, {"quantity": "the energy of the whole removal from this site by that reagent, in eV", "methods_and_checks": ["A model of a step in thermal atomic layer etching. Materials and reagents are varied systematically, so this pair needn't be a known or workable etch. Each value is the energy of its equation's right side less the left, so a large positive one is a very unfavourable step. What isn't in square brackets is a gas. Each gas is the one written molecule, though some would condense or form dimers, as those of Al and Ga do strongly. Plane-wave PAW DFT, with no zero-point terms. Learned potentials proposed the structures, r²SCAN+rVV10 converged them, and any other method is a single point on those. RPBE has no dispersion term, so can put a state that dispersion binds, as it does a large adsorbed molecule, far too high. This sort missed our check against the temperatures at which chlorosilanes and TiCl₄ begin to etch fluoride powders, which tests only an order. Over 17 cases, the energy of an atom's whole removal from one flat face in r²SCAN+rVV10 put 28 of 38 like pairs (74%) in the measured order, where the mark was 75% and chance gives 50%. Those cases rest on seven slabs, and no other ligand or sort of surface was tested. With two or more ligands on the atom, one search alone can miss a far lower form. "], "members": [{"member": "1", "note": "[surface] + SiBr₄ → [vacancy] + AlF₂Br + SiFBr₃. In r²SCAN+rVV10 the vacancy can heal by 0.7 eV.", "r²SCAN+rVV10": 5.36, "HSE06-D3(BJ)": 4.97, "rev-vdW-DF2": 4.52, "RPBE": 2.97, "ωB97M-V": 5.14}, {"member": "2", "note": "[surface] + 2 SiBr₄ → [vacancy] + AlFBr₂ + 2 SiFBr₃. In r²SCAN+rVV10 the vacancy can heal by 0.7 eV.", "r²SCAN+rVV10": 5.04, "HSE06-D3(BJ)": 4.69, "rev-vdW-DF2": 4.29, "RPBE": 2.71, "ωB97M-V": 4.83}, {"member": "3", "note": "[surface] + 3 SiBr₄ → [vacancy] + AlBr₃ + 3 SiFBr₃. In r²SCAN+rVV10 the vacancy can heal by 0.7 eV.", "r²SCAN+rVV10": 4.72, "HSE06-D3(BJ)": 4.41, "rev-vdW-DF2": 4.05, "RPBE": 2.46, "ωB97M-V": 4.51}], "agreement": {"margin": 0.03, "all methods but RPBE": {"on_each_member's_sign": {"agree": 3, "disagree": 0}, "on_each_pair's_order": {"agree": 3, "disagree": 0}}, "all methods": {"on_each_member's_sign": {"agree": 3, "disagree": 0}, "on_each_pair's_order": {"agree": 3, "disagree": 0}}, "HSE06-D3(BJ) against r²SCAN+rVV10": {"on_each_member's_sign": {"agree": 3, "disagree": 0}, "on_each_pair's_order": {"agree": 3, "disagree": 0}, "mean_difference": -0.35, "mean_absolute_difference_as_percent_of_the_mean_size": 6.9, "mean_absolute_difference_in_changes_between_members_as_percent_of_their_mean_size": 12.5}, "rev-vdW-DF2 against r²SCAN+rVV10": {"on_each_member's_sign": {"agree": 3, "disagree": 0}, "on_each_pair's_order": {"agree": 3, "disagree": 0}, "mean_difference": -0.753, "mean_absolute_difference_as_percent_of_the_mean_size": 14.9, "mean_absolute_difference_in_changes_between_members_as_percent_of_their_mean_size": 26.6}, "ωB97M-V against r²SCAN+rVV10": {"on_each_member's_sign": {"agree": 3, "disagree": 0}, "on_each_pair's_order": {"agree": 3, "disagree": 0}, "mean_difference": -0.213, "mean_absolute_difference_as_percent_of_the_mean_size": 4.2, "mean_absolute_difference_in_changes_between_members_as_percent_of_their_mean_size": 1.6}, "RPBE against r²SCAN+rVV10": {"on_each_member's_sign": {"agree": 3, "disagree": 0}, "on_each_pair's_order": {"agree": 3, "disagree": 0}, "mean_difference": -2.33, "mean_absolute_difference_as_percent_of_the_mean_size": 46.2, "mean_absolute_difference_in_changes_between_members_as_percent_of_their_mean_size": 20.3}}}]}